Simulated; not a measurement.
{"formula": "Rb2TeI6", "space_group": "Fm-3m", "property": "an insulator's gap by self-consistent GW, with excitons in the screening", "method": {"name": "QSGW with the vertex, starting from the crystal as relaxed in r²SCAN+rVV10", "program": "Our DFT code; VASP 6.6.1", "in_general": "Quasiparticle self-consistent GW, with a vertex that adds the attraction between electrons and holes to its screening, and so removes most of plain QSGW's excess. A like method missed measured gaps by 0.3 eV on average over 101 crystals (Großmann and colleagues, 2025). Spin–orbit coupling and phonons, which both narrow gaps, are left out. Our DFT code calculates the first step and VASP the further cycles. Our own scripts extrapolate the first step in plane waves and k-points, add the cycles' change, corrected for their coarse mesh, and interpolate onto denser bands."}, "values": {"band_gap_by_QSGW_with_the_vertex_in_eV": null, "least_direct_gap_by_QSGW_with_the_vertex_in_eV": null}, "structure": {"cell": {"a": 11.579}, "sites": [["Rb", "8c", 0.25, 0.25, 0.25], ["Te", "4a", 0, 0, 0], ["I", "24e", 0.2535, 0, 0]], "relaxed_in": "r²SCAN+rVV10", "starting_structure": "a calculated one from the Materials Cloud three-dimensional crystals database, as copied in the data set Massive Atomic Diversity"}, "notes_on_the_results": {"notes": ["QSGW with the vertex: no result. With the vertex the cycles or their screening don't settle, or the gap closes, on 4 k-points. It counts as no value, but in a run on 4 k-points, with no correction, the gap in successive cycles was 3.16, 3.06, 3.03, 3.02, 3.02, 3.02 eV. In the last three the vertex multiplied ε∞ by 1.52, 1.51, 1.53, whereas a sound run has a steady factor of between 1 and 1.5. So coarse a mesh may be the cause.", "Plain QSGW, by VASP on top of our DFT code's G₀W₀ and without spin–orbit coupling or phonons, does give a gap. Between the two edge states HSE06 gives a gap of 1.69 eV, one step of GW from it gives 2.26 and QSGW gives 2.50. The last figure's numerical error is about ±0.25 eV. Spin–orbit coupling on I and Te can narrow the gap by tenths of an eV or more where their p or d states form a band edge, above all a degenerate one."]}, "run_times": {"this_calculation": ["Our DFT code, G₀W₀@HSE06 quasiparticle energies with their ground state (9 atoms, 16 k-points, 949 bands, 100 eV screening cutoff): 85 s on 4 vCPUs (AMD EPYC).", "Our DFT code, G₀W₀@HSE06 quasiparticle energies with their ground state (9 atoms, 3×3×3 k-mesh, 949 bands, 100 eV screening cutoff): 56 s on 16 vCPUs (Intel Xeon).", "Our DFT code, G₀W₀@r²SCAN quasiparticle energies with their ground state, 3 runs (9 atoms, 1 k-point): from 7 s (949 bands, 100 eV screening cutoff) to 45 s (1,936 bands, 165 eV screening cutoff) on 4 vCPUs, summing to 65 s.", "Our DFT code, G₀W₀@r²SCAN quasiparticle energies with their ground state (9 atoms, 1 k-point, 3,762 bands, 260 eV screening cutoff): 2.3 min on 16 vCPUs (Intel Xeon).", "Our DFT code, r²SCAN+rVV10 single point with band energies (9 atoms, 3×3×3 k-mesh, bands at 4 k-points): 6 s on 4 vCPUs (AMD EPYC)."]}}